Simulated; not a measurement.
{"formula": "Mn2Fe(CN)6", "space_group": "P-31m", "property": "band gap and magnetic moments under pressure", "method": {"name": "r²SCAN, from cells of slightly less and more volume with the shape and atoms relaxed, at 0 K", "program": "dft", "known_error": "In our tests of r²SCAN on nine mostly stiff crystals without moments, the gap's dE/d ln V was on average 1.0 eV from the measured one and its dE/dP 7 meV per GPa, though a soft crystal's error per GPa can be many times that, and those tests say nothing of a magnet's slopes."}, "notes": ["The remaining notes are on the crystal's structure and ground state.", "r²SCAN can choose the wrong magnetic order, or give one to a crystal that really has none."], "caution": "The crystal's structure or ground state is in some doubt; see the notes after the results.", "values": {"gap_slope_with_pressure_meV_per_GPa": -36.5, "gap_slope_with_log_volume_eV": 2.56, "least_direct_gap_slope_with_log_volume_eV": 2.89, "log_moment_slope_with_log_volume": 0.14, "hydrostatic_bulk_modulus_GPa": 70.3}, "structure": {"cell": {"a": 5.982, "c": 6.433}, "sites": [["Mn", "2c", "1/3", "2/3", 0], ["Fe", "1b", 0, 0, 0.5], ["C", "6k", 0.2445, 0, 0.3215], ["N", "6k", 0.3826, 0, 0.1916]], "relaxed_in": "r²SCAN", "starting_structure": "a calculated one from the Open Quantum Materials Database"}, "ground_state": {"method": "r²SCAN", "program": "dft", "energy_above_hull_meV_per_atom": 191, "band_gap_eV": 3.24, "magnetic_order": "antiferromagnetic"}, "notes_on_the_results": {"notes": ["With 2% less and more volume (steps of 0.02 in ln V), and the shape and atoms relaxed, in the same magnetic order, the pressure changes by +1.46 and −1.35 GPa, which is a bulk modulus of 70.3 GPa. Each 1% of volume changes a by 0.47% and c by 0.06%.", "The r²SCAN gap changes by −55 meV when squeezed and by +47 meV when stretched, so dE/d ln V is 2.56 eV and dE/dP is −36.5 meV per GPa.", "The least direct gap changes by −61 meV when squeezed and by +54 meV when stretched, so its dE/d ln V is 2.89 eV and its dE/dP is −41.1 meV per GPa.", "The integral of the spin density's size, which is 0.64 μB per atom, changes by −0.28% when squeezed and by +0.26% when stretched, so d ln m/d ln V is 0.14.", "The remaining notes are on the crystal's structure and ground state.", "Without a U, the gap in r²SCAN of a compound with moments on an open d shell can be several times too narrow."]}, "run_times": {"this_property": ["r²SCAN relaxation in a fixed cell, 5 runs (30 atoms, 147 k-points, spin-polarised): from 21 s (2 steps) to 43 s (5 steps) on 16 vCPUs (AMD EPYC), summing to 2.4 min.", "r²SCAN single point with band energies, 3 runs (30 atoms, 147 k-points, bands at 31 k-points, spin-polarised): 19 to 26 s each on 16 vCPUs (AMD EPYC), summing to 67 s.", "Together these used 57 vCPU-minutes."]}}